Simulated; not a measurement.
{"formula": "Sr2CdPtO6", "space_group": "P2_1/c", "property": "relaxed structure and formation energy", "method": {"name": "r²SCAN", "program": "our DFT code", "known_error": "On oxides and halides in our tests, it missed measured formation enthalpies by 0.07 eV per atom and volumes by 1% on average. Its competing phases and elements may have used any of our builds. Put on one zero, their energies agreed within 0.13 meV per atom in nine of ten, but about one magnetic run in fifty ended in another state."}, "notes": ["A learned potential took the relaxation's first steps, and DFT finished it. No distortion of lower symmetry was looked for, except any that an order of spins or orbitals brings, so the crystal may be unstable against one.", "The values with spin–orbit coupling rest on a further run, with no atom moved and the spins started along c. All the others leave it out. In our tests on six compounds, our DFT code and VASP differed by 0.01 eV per atom on average in the coupling's effect on the formation energy.", "The hull is built from a list of measured and predicted phases of these elements, in the same method. Most of those were relaxed by a learned potential and then loosely by DFT, which in a few left the potential's cell as it was.", "In our tests the cohesive energies of 22 transition metals missed by 0.4 eV per atom on average, and a compound carries its elements' errors in proportion.", "The states at the Fermi level are averaged over about 0.1 eV.", "A label such as O1 counts that element's sites, in the structure's order.", "The formation energy is relative to fcc Sr (ferromagnetic in r²SCAN, unlike the real metal; the moments lower that metal by about 8 meV per Sr atom), hcp Cd, fcc Pt and O₂ molecules.", "Our list of phases has no other structure of this formula, so none was compared.", "Without a U, r²SCAN can turn an insulating oxide or halide with moments into a metal.", "The magnetic orders were compared without spin–orbit coupling, which is strong on Pt, and can change which is lowest.", "r²SCAN can give a metal moments that are too large, or that the real one lacks, and can choose the wrong order."], "caution": "Some of these results are doubtful; see the notes after them.", "structure": {"cell": {"a": 5.719, "b": 5.865, "c": 9.91, "beta": 124.96}, "sites": [["Sr", "4e", 0.2604, 0.0492, 0.7498], ["Cd", "2a", 0, 0, 0], ["Pt", "2d", 0.5, 0, 0.5], ["O", "4e", 0.1825, 0.0275, 0.2676], ["O", "4e", 0.2648, 0.6872, 0.0407], ["O", "4e", 0.3644, 0.225, 0.0486]], "relaxed_in": "r²SCAN", "before_relaxation": {"source": "a calculated one from the Alexandria database", "space_group": "P2_1/c", "cell": {"a": 5.786, "b": 5.982, "c": 10.028, "beta": 125.09}, "sites": [["Sr", "4e", 0.2615, 0.054, 0.7492], ["Cd", "2a", 0, 0, 0], ["Pt", "2d", 0.5, 0, 0.5], ["O", "4e", 0.1746, 0.0336, 0.2678], ["O", "4e", 0.2642, 0.6845, 0.0439], ["O", "4e", 0.3737, 0.2242, 0.0532]]}}, "values": {"formation_energy_eV_per_atom": -1.724, "energy_above_hull_meV_per_atom": 56, "cohesive_energy_eV_per_atom": 4.46, "band_gap_eV": 0.0, "states_at_fermi_level_per_eV_per_atom": 0.47, "unenhanced_sommerfeld_coefficient_mJ_per_K2_per_mol_of_atoms": 1.11, "density_g_per_cm3": 7.05, "volume_Å3_per_atom": 13.62, "magnetic_order": "ferromagnetic", "kind_of_order_is_decided_in_this_method": true, "net_moment_μB_per_formula_unit": 2.0, "formation_energy_with_spin_orbit_eV_per_atom": -1.747, "band_gap_with_spin_orbit_eV": 0.0, "states_at_fermi_level_with_spin_orbit_per_eV_per_atom": 0.22, "dimensions_of_bonding": 3, "is_polar": false, "nearest_neighbours_Å": {"Pt–O": 1.95, "Cd–O": 2.23, "Sr–O": 2.48}, "neighbours": {"Sr": "8 O at 2.48 to 2.86 Å [1 more O at 3.32 Å]", "Cd": "6 O (2 at 2.23, 2 at 2.26 and 2 at 2.27 Å) [CdO₆ octahedron]", "Pt": "6 O (2 at 1.95, 2 at 1.96 and 2 at 1.97 Å) [PtO₆ octahedron]", "O1": "1 Pt at 1.96 Å, 1 Cd at 2.23 Å and 2 Sr at 2.48 and 2.55 Å", "O2": "1 Pt at 1.95 Å, 1 Cd at 2.26 Å and 3 Sr (1 at 2.51, 1 at 2.76 and 1 at 2.84 Å)", "O3": "1 Pt at 1.97 Å, 1 Cd at 2.27 Å and 3 Sr (1 at 2.50, 1 at 2.73 and 1 at 2.86 Å)"}, "shortest_distances_of_other_pairs_Å": {"Sr–Cd": 3.33, "Sr–Pt": 3.34}, "lowest_mixture_of_other_formulas": [{"formula": "Sr3CdPtO6", "space_group": "R-3c", "share_of_atoms": 0.688, "formation_energy_eV_per_atom": -2.206, "structure_is_from": "the Materials Project"}, {"formula": "Cd2PtO4", "space_group": "Pbam", "share_of_atoms": 0.131, "formation_energy_eV_per_atom": -1.059, "structure_is_from": "OQMD"}, {"formula": "O2", "space_group": "C2/m", "share_of_atoms": 0.094, "formation_energy_eV_per_atom": -0.028, "structure_is_from": "the Materials Project"}, {"formula": "Sr2Pt3O9", "space_group": "I23", "share_of_atoms": 0.087, "formation_energy_eV_per_atom": -1.404, "structure_is_by_analogy": true}], "energy_above_that_mixture_meV_per_atom": 56}, "notes_on_the_results": {"notes": ["Through its 8 O, Sr shares faces with 1 Cd and 1 Pt, edges with 4 Sr, 2 Cd and 2 Pt, and corners with 6 Sr, 1 Cd and 1 Pt. Through its 6 O, Cd shares faces with 2 Sr, edges with 4 Sr, and corners with 2 Sr and 6 Pt. Through its 6 O, Pt shares faces with 2 Sr, edges with 4 Sr, and corners with 2 Sr and 6 Cd.", "With spin–orbit coupling any gap is at most 0.05 eV.", "By the formula's charges, its Pt has four 5d electrons, and in an octahedron spin–orbit coupling usually leaves such an ion with no moment (J = 0). So the real crystal may well have no moments on Pt, and no order of them. In our tests K₂OsBr₆ and Ba₂YIrO₆ kept their moments even with the coupling, though both are really non-magnetic (Warzanowski et al., doi:10.1103/PhysRevB.108.125120, 2023; and Hammerath et al., arXiv:1707.06027, 2017)."]}, "run_times": {"relaxation_and_ground_state": ["The learned potential PET-MAD, first guess at the structure, which DFT may not use (20 atoms): 13 s on 4 vCPUs (AMD EPYC).", "Our DFT code, r²SCAN single point, 2 runs (20 atoms): 19 s (36 k-points, spin-polarised) and 27 s (72 k-points, light settings) on 4 vCPUs (Intel Xeon).", "Our DFT code, r²SCAN single point, 19 runs (spin-polarised): from 5 s (20 atoms, 72 k-points, light settings) to 4.0 min (40 atoms, 240 k-points) on 16 vCPUs, summing to 19 min.", "Our DFT code, r²SCAN relaxation, 5 runs (spin-polarised): from 42 s (20 atoms, 150 k-points, 6 steps) to 6.2 min (80 atoms, 40 k-points, 6 steps) on 16 vCPUs (Intel Xeon), summing to 13 min.", "Our DFT code, r²SCAN single point with band energies, 2 runs (20 atoms, 480 k-points, spin-polarised): 37 s (bands at 226 k-points) and 76 s (bands at 10 k-points) on 16 vCPUs.", "Our DFT code, r²SCAN single point with density of states (20 atoms, 80 k-points, 640-point k-mesh for the density of states, spin-polarised): 45 s on 16 vCPUs (Intel Xeon).", "Our DFT code, r²SCAN+SOC single point with density of states (20 atoms, 80 k-points, 640-point k-mesh for the density of states): 9.3 min on 16 vCPUs (Intel Xeon).", "Our DFT code, r²SCAN+SOC single point with band energies (20 atoms, 80 k-points, bands at 18 k-points): 22 s on 16 vCPUs (AMD EPYC).", "Together these used 12 vCPU-hours."]}}